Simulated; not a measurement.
{"formula": "VPdCu", "space_group": "P4/nmm", "property": "magnetic moments under pressure", "method": {"name": "r²SCAN, from cells of slightly less and more volume with the shape and atoms relaxed, at 0 K", "program": "dft", "known_error": "In our tests of r²SCAN on three strongly magnetic metals, the net moment's fall with pressure was within 12% of the measured one in two of them, but three times too small in YFe₂, and in 29 crystals whose d ln m/d ln V was 1 or more, another meta-GGA found no magnetic order in half, and typically differed by a factor of two in the rest."}, "notes": ["The remaining notes are on the crystal's structure and ground state.", "r²SCAN can give a metal moments that are too large, or that the real one lacks, and can choose the wrong order."], "caution": "Some of these results are doubtful; see the notes after them.", "values": {"log_moment_slope_with_log_volume": 2.42, "hydrostatic_bulk_modulus_GPa": 181}, "structure": {"origin_choice": 2, "cell": {"a": 3.008, "c": 8.812}, "sites": [["V", "2c", 0.25, 0.25, 0.0821], ["Pd", "2c", 0.25, 0.25, 0.7462], ["Cu", "2c", 0.25, 0.25, 0.4312]], "relaxed_in": "r²SCAN", "starting_structure": "a calculated one from the Alexandria database"}, "ground_state": {"method": "r²SCAN", "program": "dft", "energy_above_hull_meV_per_atom": 43, "magnetic_order": "ferromagnetic", "kind_of_order_is_decided_in_this_method": false}, "notes_on_the_results": {"notes": ["With 2% less and more volume (steps of 0.02 in ln V), and the shape and atoms relaxed, in the same magnetic order, the pressure changes by +3.81 and −3.44 GPa, which is a bulk modulus of 181 GPa. Each 1% of volume changes a by 0.33% and c by 0.34%.", "The integral of the spin density's size, which is 0.21 μB per atom, changes by −4.87% when squeezed and by +4.82% when stretched, so d ln m/d ln V is 2.42. The net moment changes by −0.026 and +0.025 μB per formula unit.", "Its elastic constants didn't settle whether the structure is mechanically stable, and these results are for it with its symmetry kept.", "The remaining notes are on the crystal's structure and ground state.", "The magnetic order is undecided, since the lowest states are too close to rank with confidence."]}, "run_times": {"this_property": ["r²SCAN relaxation in a fixed cell, 7 runs (6 atoms, 1,024 k-points, spin-polarised): from 8 s (2 steps) to 14 s (5 steps) on 16 vCPUs (AMD EPYC), summing to 76 s."]}}